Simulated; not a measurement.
{"formula": "C9H12INO3", "space_group": "P2_1", "property": "Bader charges", "method": {"name": "r²SCAN+rVV10, with Bader's analysis of the density", "program": "our DFT code", "known_error": "In our tests on over 100 crystals, our DFT code's and VASP's mean charges of an element differed by 0.01 e in the median, and by about 0.3 e at most, in perchlorates, where our DFT code's match a calculation with all the electrons."}, "notes": ["Sites are numbered by element in the order of the structure's list, and are given only where an element's atoms differ by 0.05 e or more.", "A Bader charge is not an oxidation state: in a salt it's usually smaller, and in an alloy it also counts how the atoms share the space.", "Our own script averages the atoms' charges, and gives any maximum of the density on a bond between two like atoms of a non-metal or metalloid to those atoms.", "The values leave out spin–orbit coupling.", "The remaining notes are on the crystal's structure and ground state.", "In a crystal of molecules, the gap in r²SCAN+rVV10 was typically 35 to 45% narrower than by G₀W₀ in our tests."], "structure": {"cell": {"a": 6.143, "b": 5.253, "c": 16.278, "beta": 96.08}, "sites": [["C", "2a", 0.0081, 0, 0.1163], ["C", "2a", 0.042, 0.299, 0.2303], ["C", "2a", 0.1242, 0.1891, 0.1621], ["C", "2a", 0.1587, 0.7135, 0.7475], ["C", "2a", 0.1578, 0.5146, 0.2774], ["C", "2a", 0.1922, 0.4206, 0.8606], ["C", "2a", 0.2085, 0.4631, 0.3706], ["C", "2a", 0.2767, 0.5245, 0.7921], ["C", "2a", 0.4252, 0.3209, 0.3897], ["H", "2a", 0.0739, 0.9178, 0.0631], ["H", "2a", 0.0526, 0.6836, 0.2705], ["H", "2a", 0.0794, 0.3461, 0.3925], ["H", "2a", 0.0515, 0.7757, 0.418], ["H", "2a", 0.2275, 0.7979, 0.6951], ["H", "2a", 0.2797, 0.2531, 0.1435], ["H", "2a", 0.2786, 0.6842, 0.4766], ["H", "2a", 0.287, 0.2071, 0.5616], ["H", "2a", 0.3096, 0.4724, 0.6003], ["H", "2a", 0.3005, 0.8469, 0.3902], ["H", "2a", 0.3086, 0.5633, 0.2507], ["H", "2a", 0.433, 0.4643, 0.7738], ["O", "2a", 0.2049, 0.3663, 0.5656], ["O", "2a", 0.4218, 0.9239, 0.5651], ["O", "2a", 0.4353, 0.1053, 0.3565], ["N", "2a", 0.2112, 0.7064, 0.4166], ["I", "2a", 0.371, 0.1385, 0.9307]], "relaxed_in": "r²SCAN+rVV10", "starting_structure": "a measured one from the Crystallography Open Database"}, "values": {"mean_charges_e": {"C": 0.19, "H": 0.27, "O": -1.28, "N": -1.18, "I": 0.1}, "charges_of_unlike_sites_e": {"C1": -0.01, "C2": 0.0, "C3": -0.03, "C4": -0.05, "C5": 0.02, "C6": -0.28, "C7": 0.31, "C8": -0.01, "C9": 1.76, "H1": 0.07, "H2": 0.05, "H3": 0.07, "H4": 0.53, "H5": 0.06, "H6": 0.06, "H7": 0.5, "H8": 0.63, "H9": 0.63, "H10": 0.51, "H11": 0.03, "H12": 0.08}, "mean_basin_volumes_Å3": {"C": 9.8, "H": 4.8, "O": 17.5, "N": 12.8, "I": 45.5}}, "ground_state": {"method": "r²SCAN+rVV10", "program": "our DFT code", "energy_above_hull_meV_per_atom": 173, "magnetic_order": "none"}, "run_times": {"this_property": ["Our DFT code, r²SCAN+rVV10 single point with Bader charges (52 atoms, 80 k-points): 37 s on 16 vCPUs (AMD EPYC)."]}}